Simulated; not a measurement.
{"film": "amorphous In–Ga oxide (In:Ga = 2:1)", "defect": "an oxygen vacancy", "method": "Plane-wave PAW DFT in VASP 6.6.1, with the potentials In_d, Ga_d_GW, Zn, O and H, at 450 eV, in a periodic amorphous cell of about 72 metal atoms, made self-consistent at the one k-point (¼, ¼, ¼). Each run begins with a rough one in PBEsol, which in a charged cell gives a BRMIX warning, as it starts from neutral atoms. Every run is a single point at a structure that r²SCAN relaxed in our DFT code, in a cell that a learned potential had quenched. A defect's structure is a minimum from a search about one site. It needn't be the lowest there, nor its charge the stable one. The cell has one defect for about 100 O, and a uniform background cancels any charge. Its O are matched to the perfect film's by the least movement, which also names any vacant site, and a distance from the defect is from the nearest of that site and its H. The O K edge is the absorption of X-rays by one O's 1s electron, in the dipole approximation, as the mean of three polarisations. The cell is made self-consistent, without spin, with a whole 1s electron or half of one taken from that O and from the cell, in the meta-GGA r²SCAN or LAK. With that density held, the empty levels are found at four special k-points. A line's energy is its level, plus the cost in total energy of the whole hole in the same functional, plus one constant for each method, which puts crystalline ZnO's highest peak at 537.6 eV, the median of seven published spectra, which span 1.1 eV. Lines are Gaussians, 1 eV wide at half height, and there are no vibrations or excitations of a second electron. Everything is for 528 to 548 eV. The edge is where the cross-section first reaches 0.25 Mb, the mean energy is weighted by it, and a peak is a maximum that stands out by 3% of the highest. An initial-state shift is the depth of r²SCAN's 1s level with no hole, less the mean in the perfect cell. For that, the levels of the half of the atoms that lie furthest from the defect are aligned with the perfect cell's. The O is the hydroxyl's, or at a vacancy the one within 4 Å whose level the vacancy changes most, up or down. It's compared with the O at the same site of the perfect film. A film's spectrum would be the mean over all its O. The initial-state shifts aren't corrected for the charged defect's periodic images or background. In, Ga and Zn count as bonded to O within 2.65, 2.35 and 2.5 Å, and to H within 2.45, 2.2 and 2.25, and H to O within 1.3.", "film's_making": "The film is modelled by 8 cubic, periodic and stoichiometric cells of 180 atoms, with no surface and no hydrogen of their own. A learned potential cooled each from a melt, at 10 K/ps from 1,900 to 700 K, at no pressure. r²SCAN relaxed the cells to zero pressure, though a cube keeps a shear stress of about 1 GPa, and aged them: it put a vacancy (neutral, and +2) or a proton at each O, or a hydride beside each metal atom, relaxed, undid that and relaxed again, and kept any form that was over 0.04 eV lower with no O–O or metal–metal bond. A wider search can still find lower ones. A sputtered or ALD film isn't made so, and its structure may differ.", "known_errors": "At three sites in r²SCAN with a whole hole, a 3×3×3 mesh in place of the four k-points changed the cross-section by 1% on average, and moved the edge and peaks by at most 0.1 eV, though a faint peak can come or go. No larger cell was tried, and no second code has repeated a spectrum.", "lab_check": "Six measured peaks of crystalline β-Ga₂O₃, In₂O₃ and Mg(OH)₂ were compared with our nearest ones. On the scale that we had fixed beforehand, from the highest peaks of ZnO and MgO, r²SCAN's with a whole hole were 1.0 eV off on average, or 30% of the peaks' spacing, which misses our bar of 15%. That matched different peaks of MgO, so after seeing the spectra we set the scale here on ZnO alone. On it the miss is 0.5 eV (15%) with a whole hole in either functional, which is no fresh test. Half a hole does as well on the oxides, but gives no separate first peak in the hydroxide. The heights weren't checked, and we found no measured spectrum of a film like these or of a defect.", "series": "O K edges: oxygen vacancies in amorphous In–Ga oxide (In:Ga = 2:1)", "cell": {"name": "cell 3, site 124", "atoms_with_no_defect": "In48 Ga24 O108", "side_Å": 13.19, "film's_density_g/cm³": 6.44}, "charge": "+2", "metals_about_the_vacant_site_in_the_perfect_film": "In2Ga", "atoms_within_4_Å_of_the_defect_or_described_below,_by_their_numbers_in_this_cell,_xyz_in_Å": "the vacant site: 0.00 0.00 0.00; Ga 49: 0.33 -0.75 1.81; In 29: -1.18 1.64 0.00; O 164: -0.41 0.96 1.87; O 162: 0.81 2.04 -0.64; In 24: 2.42 0.67 -0.18; O 100: 0.68 -2.38 0.90; O 172: -0.82 -2.05 -1.45; O 111: 2.19 -0.17 1.64; O 88: -2.28 0.88 -1.62; O 106: -1.54 -1.55 2.02; O 77: 2.82 -1.17 -1.15; In 3: -1.59 -0.71 -2.89; In 11: -1.39 -3.07 0.40; O 136: -3.06 1.32 1.26; Ga 51: 2.41 -2.67 -0.10; In 38: 0.82 2.06 -2.85; O 159: 0.13 0.32 -3.64; O 167: 0.63 -1.37 3.56; O 147: 2.84 1.43 -2.22; In 34: -3.45 -0.78 1.59", "O": "atom 167", "is": "the most changed O within 4 Å", "neighbours_(and_how_many_O_each_metal_has)": "Ga at 1.88 Å (5 O), In at 2.03 Å (4 O), In at 2.28 Å (6 O), In at 2.31 Å (6 O)", "from_the_defect_Å": 3.87, "in_the_perfect_film": "Ga at 2.00 Å (6 O), In at 2.09 Å (6 O), In at 2.14 Å (6 O), In at 2.24 Å (6 O)", "moved_from_there_Å": 0.24, "initial-state_shift_in_r²SCAN_eV": 0.41, "of_which_the_change_from_the_perfect_film_eV": 0.89, "absorption_in_the_perfect_film": {"cross-section_in_Mb_at_every_0.5_eV_from_528_eV": {"r²SCAN, whole hole": "0.00 0.00 0.00 0.00 0.01 0.02 0.05 0.13 0.24 0.40 0.66 0.90 0.90 0.83 0.81 0.70 0.61 0.57 0.58 0.61 0.65 0.67 0.72 0.75 0.79 0.86 0.87 0.77 0.66 0.59 0.52 0.43 0.35 0.30 0.26 0.26 0.26 0.25 0.26 0.28 0.29", "r²SCAN, half a hole": "0.00 0.00 0.00 0.01 0.02 0.05 0.10 0.17 0.25 0.41 0.67 0.88 0.91 0.83 0.79 0.79 0.72 0.66 0.66 0.69 0.70 0.75 0.79 0.86 0.92 1.01 1.03 0.93 0.89 0.87 0.77 0.58 0.45 0.38 0.34 0.33 0.30 0.30 0.32 0.33 0.33", "LAK, whole hole": "0.00 0.00 0.00 0.00 0.01 0.02 0.06 0.13 0.24 0.39 0.64 0.86 0.87 0.80 0.78 0.69 0.61 0.57 0.57 0.59 0.61 0.63 0.68 0.70 0.74 0.80 0.83 0.75 0.65 0.59 0.53 0.44 0.35 0.29 0.26 0.26 0.26 0.25 0.26 0.28 0.29"}, "peaks_in_eV_(and_Mb)": {"r²SCAN, whole hole": "533.7 (0.92), 540.8 (0.87)", "r²SCAN, half a hole": "533.8 (0.92), 540.8 (1.04)", "LAK, whole hole": "533.7 (0.89), 540.9 (0.83)"}, "edge_eV": {"r²SCAN, whole hole": 532.03, "r²SCAN, half a hole": 531.98, "LAK, whole hole": 532.04}, "mean_energy_eV": {"r²SCAN, whole hole": 538.75, "r²SCAN, half a hole": 539.04, "LAK, whole hole": 538.77}}, "absorption_with_the_defect": {"cross-section_in_Mb_at_every_0.5_eV_from_528_eV": {"r²SCAN, whole hole": "0.00 0.00 0.00 0.00 0.00 0.03 0.11 0.22 0.39 0.56 0.61 0.66 0.76 0.75 0.66 0.71 0.69 0.64 0.69 0.77 0.91 0.88 0.73 0.67 0.62 0.58 0.60 0.62 0.63 0.57 0.45 0.35 0.30 0.28 0.27 0.29 0.29 0.29 0.30 0.32 0.33", "r²SCAN, half a hole": "0.00 0.00 0.00 0.00 0.01 0.05 0.11 0.23 0.41 0.58 0.68 0.75 0.82 0.80 0.74 0.67 0.62 0.65 0.68 0.85 1.07 1.05 0.93 0.83 0.75 0.75 0.78 0.85 0.84 0.71 0.55 0.46 0.39 0.35 0.35 0.34 0.33 0.33 0.35 0.36 0.37", "LAK, whole hole": "0.00 0.00 0.00 0.00 0.01 0.05 0.14 0.24 0.40 0.52 0.56 0.62 0.73 0.73 0.65 0.67 0.65 0.62 0.68 0.75 0.88 0.84 0.69 0.64 0.60 0.56 0.57 0.60 0.61 0.56 0.46 0.37 0.31 0.28 0.27 0.28 0.28 0.28 0.30 0.32 0.32"}, "peaks_in_eV_(and_Mb)": {"r²SCAN, whole hole": "534.2 (0.78), 535.7 (0.73), 538.2 (0.93), 541.8 (0.64)", "r²SCAN, half a hole": "534.2 (0.82), 538.2 (1.09), 541.7 (0.86)", "LAK, whole hole": "534.2 (0.76), 535.6 (0.68), 538.1 (0.89), 541.9 (0.62)"}, "edge_eV": {"r²SCAN, whole hole": 531.62, "r²SCAN, half a hole": 531.57, "LAK, whole hole": 531.52}, "mean_energy_eV": {"r²SCAN, whole hole": 538.62, "r²SCAN, half a hole": 538.87, "LAK, whole hole": 538.63}}, "change_from_the_perfect_film_eV": {"edge": {"r²SCAN, whole hole": -0.41, "r²SCAN, half a hole": -0.41, "LAK, whole hole": -0.52}, "mean energy": {"r²SCAN, whole hole": -0.13, "r²SCAN, half a hole": -0.17, "LAK, whole hole": -0.14}}, "run_times": ["r²SCAN ground state, with core levels and field gradients, in VASP, 2 runs (179 to 180 atoms): 820 to 1,109 s each on 16 vCPUs (AMD EPYC).", "r²SCAN single point with a core hole, and its absorption at that density, in VASP, 2 runs (179 to 180 atoms): 3,051 to 3,358 s each on 16 vCPUs (AMD EPYC, Intel Xeon).", "r²SCAN single point with half a core hole, and its absorption at that density, in VASP, 2 runs (179 to 180 atoms): 2,312 to 2,516 s each on 16 vCPUs (AMD EPYC).", "LAK single point with a core hole, and its absorption at that density, in VASP, 2 runs (179 to 180 atoms): 1,579 to 4,703 s each on 16 vCPUs (AMD EPYC).", "LAK ground state, with core levels and field gradients, in VASP, 2 runs (179 to 180 atoms): 777 to 1,171 s each on 16 vCPUs (AMD EPYC, Intel Xeon)."]}